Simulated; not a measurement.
{"formula": "YbTaO4", "space_group": "P2/c", "property": "surface energy and band edges", "of": {"face": "(0 1 0)", "termination": "2 O, with Yb at 0.84 Å beneath it as cut"}, "method": {"name": "r²SCAN on a slab, with HSE06 for the band edges that are marked so", "program": "dft", "known_error": "Magnets with a gap are untested, and on ten faces of other crystals ionisation energies were on average 0.8 eV too low in r²SCAN and 0.4 eV off in HSE06, and up to 1.7 and 1.1 too low."}, "notes": ["The slab was started in the crystal's magnetic order, and no other was tried at the face.", "Its f electrons can settle in other orbitals than the crystal's, which isn't checked directly. In our tests that moved a metal's surface energy by about 0.1 J/m², and made an oxide's far too high.", "The moments are sizes, for each element's outermost atoms, however deep those lie. Each is within a sphere whose radius is about 0.4 of its atom's shortest bond, so a change in that bond at the face changes the value by that alone.", "The cut breaks 15.1 Yb–O (2.31 Å) bonds per nm², for the two new faces together.", "The slab's atoms weren't shaken in DFT, so any distortion that orders the orbitals at the face may have been missed. In our tests with a U on six faces whose ions have a choice of orbitals, shaking lowered two surface energies, by 12 and 23%.", "The slab is bare and stoichiometric. A learned potential (PET-OMat) chose its cut and starting positions, from which r²SCAN relaxed it, with its middle held. A reconstruction may have been missed.", "The remaining notes are on the crystal's structure and ground state.", "r²SCAN binds trivalent Yb too weakly, by about 0.6 eV for each Yb atom beyond its usual error, and divalent YbCl₂ by 0.4, in our tests against measurement. It also puts Yb's filled 4f levels too high, which narrows the gap of a compound of divalent Yb or closes it.", "Beside the open 4f shell of trivalent Ce, Eu or Yb, the gap in r²SCAN usually opens at the 4f levels, and was 4 to 8 times too narrow in our tests on five oxides.", "With spin–orbit coupling a gap in r²SCAN is usually too narrow, so it needn't be nearer the real one than the gap without.", "r²SCAN can choose the wrong magnetic order, or give one to a crystal that really has none."], "caution": "The crystal's structure or ground state is in some doubt; see the notes after the results.", "structure": {"cell": {"a": 5.073, "b": 5.389, "c": 5.248, "beta": 96.17}, "sites": [["Yb", "2e", 0, 0.2346, 0.25], ["Ta", "2f", 0.5, 0.6994, 0.25], ["O", "4g", 0.2502, 0.0778, 0.5942], ["O", "4g", 0.2656, 0.4379, 0.9923]], "relaxed_in": "r²SCAN", "starting_structure": "a calculated one from the Materials Project", "slab": {"atoms": 36, "thickness_A": 16.2, "surface_cell": {"a": 5.07, "b": 5.25, "gamma": 96.2}}}, "values": {"surface_energy_J_per_m2": 0.82, "ionisation_energy_eV": 7.83, "electron_affinity_eV": 6.89, "ionisation_energy_hse06_eV": 8.83, "electron_affinity_hse06_eV": 4.22, "gap_at_face_eV": 0.94, "tensile_surface_stress_averaged_over_directions_N_per_m": 1.5, "outer_atoms_move_out_from_slab_middle_A": {"O": -0.01}, "moment_within_spheres_of_topmost_atoms_μB": {"Yb": 0.92}, "their_moment_within_spheres_in_the_crystal_μB": {"Yb": 0.94}}, "ground_state": {"method": "r²SCAN", "program": "dft", "energy_above_hull_meV_per_atom": 0, "magnetic_order": "ferromagnetic", "kind_of_order_is_decided_in_this_method": false}, "notes_on_the_results": {"notes": ["The values leave out spin–orbit coupling, which takes the crystal's gap from 0.94 to 0.78 eV, and can move both band edges.", "The remaining notes are on the crystal's structure and ground state.", "The magnetic order is undecided, since the lowest states are too close to rank with confidence.", "The gap depends on the order: in r²SCAN and on the same k-points, another state, with opposed spins and no net moment, has a gap that is 0.11 eV wider."]}, "run_times": {"this_property": ["The learned potential PET-OMat, first guess at the structure, which DFT may not use (12 atoms): 11 s on 4 vCPUs (Intel Xeon).", "The learned potential PET-OMat, screening and relaxations of candidate slabs, 3 runs (at most 96 atoms): from 96 s (1 face) to 5.5 min (12 faces) on 16 vCPUs (AMD EPYC), summing to 9.8 min.", "r²SCAN relaxation in a fixed cell (24 atoms, 25 k-points, spin-polarised, cell with vacuum, 9 steps): 72 s on 4 vCPUs (AMD EPYC 9R45).", "r²SCAN relaxation in a fixed cell, 4 runs (spin-polarised, cell with vacuum): from 91 s (36 atoms, 25 k-points, 5 steps) to 2.5 min (36 atoms, 25 k-points, 12 steps) on 16 vCPUs, summing to 7.7 min.", "r²SCAN relaxation in a fixed cell (48 atoms, 12 k-points, spin-polarised, cell with vacuum, 8 steps): 6 s on one H100 GPU.", "r²SCAN single point, 3 runs (spin-polarised): from 16 s (12 atoms, 252 k-points) to 2.6 min (24 atoms, 36 k-points, cell with vacuum) on 4 vCPUs, summing to 3.9 min.", "r²SCAN single point, 9 runs (spin-polarised): from 14 s (12 atoms, 252 k-points) to 1.7 min (72 atoms, 20 k-points, cell with vacuum) on 16 vCPUs, summing to 7.5 min.", "r²SCAN single point with band energies, 3 runs (spin-polarised, cell with vacuum): from 73 s (36 atoms, 36 k-points, bands at 38 k-points) to 2.3 min (72 atoms, 20 k-points, bands at 20 k-points) on 16 vCPUs (AMD EPYC), summing to 5.7 min.", "r²SCAN single point with band energies, 2 runs (12 atoms, bands at 1 k-point, spin-polarised): 22 s (54 k-points) and 30 s (126 k-points) on 4 vCPUs (Intel Xeon).", "HSE06 single point with band energies (12 atoms, 54 k-points, bands at 7 k-points, spin-polarised): 3.4 min on 16 vCPUs (AMD EPYC).", "HSE06 single point, with its SCF unconverged, 3 runs (spin-polarised, cell with vacuum): from 3.3 min (24 atoms, 16 k-points) to 7.5 min (48 atoms, 9 k-points) on 16 vCPUs (AMD EPYC), summing to 17 min.", "HSE06 single point, 3 runs (spin-polarised, cell with vacuum): from 27 min (24 atoms, 16 k-points) to 5.1 h (48 atoms, 9 k-points) on 16 vCPUs, summing to 7.1 h.", "Together these used 127 vCPU-hours and 6 s of an H100.", "These runs were for 3 cuts of its faces together."]}}